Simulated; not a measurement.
{"conductor": "RhSi (MnP type)", "space_group": "Pnma", "grain_boundary": "asymmetric 41° boundary (1 -1 3)/(-2 -3 4)", "series": ["Asymmetric high-angle grain boundaries in RhSi (MnP type)"], "method_of_the_energies": "Plane-wave PAW DFT in our DFT code, at 0 K, without vibrations or spin–orbit coupling. The periodic cell has 292 atoms, and two boundaries about 15 Å apart, which an inversion makes alike. r²SCAN relaxed its atoms (to 0.015 eV/Å, on a coarser mesh, and without the program's test for saddles) and its third vector. The energies are single points on a mesh of 16 k-points in the whole zone, in a single layer along the normal, with a Gaussian smearing of 0.15 eV extrapolated to none, and with the search for lower electronic states on. Those in PBEsol and RPBE are on r²SCAN's structures, scaled evenly to each method's own bulk volume. The plane waves fade out smoothly around 450 eV in r²SCAN, 450 eV in PBEsol and 450 eV in RPBE. The boundary's energy is the excess over the perfect crystal, strained as each grain is, on the same k-points in the plane, so that much of their error cancels.", "method_of_the_resistance": "Landauer transmission at zero bias between two semi-infinite perfect crystals, from plane-wave PAW DFT in our DFT code, in r²SCAN, PBEsol and LAK (the meta-GGA of Lebeda, Aschebrock and Kümmel), all on one structure. The junction's potential comes from a slab of 435 atoms, with about 15 Å or more of each crystal, k-points that span 38 Å or more, a Gaussian smearing of 0.1 eV and no search for lower electronic states. Each crystal's potential comes from a bulk run of its own. The plane waves fade out smoothly around 450 eV in r²SCAN, 360 eV in PBEsol and 570 eV in LAK. The conductance per area, G, is averaged over the electrons' energies at 300 K, with the atoms at rest, and is summed over 42 inequivalent k-points in r²SCAN, on a fixed mesh of 10×8. With G₁ and G₂ the perfect crystals' ballistic conductances, the specific resistance is 1/G − (1/G₁ + 1/G₂)/2, a formula that takes the arriving electrons' directions to be randomised. 1 fΩ m² is 10⁻¹⁵ Ω m². The junction is one boundary of the periodic cell, cut midway to the next on each side, and not relaxed again. The program's second, refined self-consistent run was left out.", "structure_found_by": "Learned potentials only proposed the structures. 4 independent searches, and one more from their best, made 6,371 trials on the learned PET-MAD-XS, many with annealing, that varied the grains' slide and the boundary's number of atoms, and exchanged unlike atoms, at the crystal's own composition. The learned PET-MAD ranked the best, and another learned potential annealed the lowest again. r²SCAN relaxed 22 candidates, and this is the lowest that ended soundly, as the relaxation's mesh ranked them. No larger repeat was tried, and the search kept the boundary to a layer about 10 Å thick.", "tests": "These tests began from our usual meshes, which have a single layer of k-points along the normal. We tested one randomly drawn high-angle boundary in each of nine conductors, in r²SCAN. Grains about 1.7 times as thick changed the energy by at most 3%. Outside MoSi2, they changed the resistance by 4% in Cu and by under 2% in the rest. In six, 18 Å of each crystal in place of 11, and a finer sum over k-points, each changed the resistance by under 1%. MoSi2's changed by 7% with a longer slab and by 2% with a finer sum. Searches twice as long, from other seeds, changed the energy by at most 1.9% for eight boundaries in elemental metals and eight in compounds, but two of their resistances by 5 and 9%. For one boundary each in CoAl, RhAl, IrAl, NiSi and NiSi2, 22 Å of each crystal in place of 15 changed the resistance by at most 0.4%, though a crystal's potential had strayed by up to 0.5 eV. On 15 ordered grain boundaries in 11 conductors, 25 Å of each crystal in the slab changed the resistance by at most 0.5%. As a second code, SIESTA with TBtrans repeated 21 of our smaller general boundaries and faults in PBEsol, on the same structures and by the same formula. Of those, 9 had guests, and all were drawn at random. Our DFT code's whole resistance differed from SIESTA's by a median 0.9%, and by at most 19%.", "lab_check": "We found no usable measurement of the resistance of a boundary or fault in such a compound. On elemental metals' clean boundaries this method missed its lab check, as in earlier studies, since real polycrystals resisted up to several times as much. These energies haven't been compared with measurements.", "geometry": {"chosen": "At random, from the boundaries with unlike planes on the two sides that fit a small periodic cell, are turned by over 15° and lie over 10° from a symmetric one. It stands for a general boundary, but isn't a draw from a real film's.", "lower grain": {"plane": "(1 -1 3)", "along_x": "[1 -2 -1]"}, "upper grain": {"plane": "(-2 -3 4)", "along_x": "[1 -2 -1]"}, "disorientation_deg": 41, "that_smallest_equivalent_rotation's_axis_from_the_boundary's_normal_deg": 89, "largest_strain_of_either_grain_in_the_plane_percent": 0.83, "r²SCAN_lattice_constants_A": [5.544, 3.09, 6.379]}, "doubts": ["Some of these results are doubtful; see the notes after them."], "energy_J_m2": {"r²SCAN": 1.29, "PBEsol": 1.3, "RPBE": 1.14}, "resistance": {"r²SCAN": {"specific_resistance_fOhm_m2": 4.28, "conductance_per_fOhm_m2": 0.1385, "perfect_crystal's_ballistic_conductance_per_fOhm_m2": {"lower grain": 0.32, "upper grain": 0.363}, "percent_of_channels_reflected": {"lower grain": 56.7, "upper grain": 61.8}, "percent_that_must_reflect_for_want_of_a_channel_at_the_same_wavevector_of_this_cell": {"lower grain": 6.0, "upper grain": 17.0}, "change_in_the_resistance_on_every_other_k_point_percent": 0.5}, "PBEsol": {"specific_resistance_fOhm_m2": 4.23, "conductance_per_fOhm_m2": 0.1399, "perfect_crystal's_ballistic_conductance_per_fOhm_m2": {"lower grain": 0.322, "upper grain": 0.365}, "percent_of_channels_reflected": {"lower grain": 56.6, "upper grain": 61.7}, "percent_that_must_reflect_for_want_of_a_channel_at_the_same_wavevector_of_this_cell": {"lower grain": 7.0, "upper grain": 18.0}, "change_in_the_resistance_on_every_other_k_point_percent": 1.3}, "LAK": {"specific_resistance_fOhm_m2": 4.56, "conductance_per_fOhm_m2": 0.1312, "perfect_crystal's_ballistic_conductance_per_fOhm_m2": {"lower grain": 0.308, "upper grain": 0.347}, "percent_of_channels_reflected": {"lower grain": 57.4, "upper grain": 62.2}, "percent_that_must_reflect_for_want_of_a_channel_at_the_same_wavevector_of_this_cell": {"lower grain": 6.0, "upper grain": 17.0}, "change_in_the_resistance_on_every_other_k_point_percent": 1.1}}, "its_range_across_methods_as_percent_of_their_mean": 7.6, "resistivity_that_one_such_boundary_across_a_line_every_10_nm_would_add_uOhm_cm": {"r²SCAN": 42.8, "PBEsol": 42.3, "LAK": 45.6}, "resistance_over_that_of_a_wall_that_scatters_every_electron_at_random": {"r²SCAN": 1.5, "PBEsol": 1.4, "LAK": 1.5}, "copper_by_the_same_methods": {"of": "the mean of six asymmetric high-angle grain boundaries", "specific_resistance_fOhm_m2": {"r²SCAN": 0.185, "PBEsol": 0.184, "LAK": 0.19}, "this_one's_over_that": {"r²SCAN": 23, "PBEsol": 23, "LAK": 24}}, "another_form_of_this_boundary": {"about": "In r²SCAN, the highest form on which one of the searches ended, as the relaxation's mesh ranked them.", "energy_J_m2": 1.35, "specific_resistance_fOhm_m2": 4.72}, "the_boundary": {"about": "In r²SCAN, against the perfect crystal with as many atoms. An atom is disturbed if its dozen or so nearest neighbours lie, as a root mean square, over 0.24 Å from their places on either side, where one of the wrong element counts as missing.", "repeat's_area_A2": 131.6, "excess_volume_A3_per_A2": 0.23, "disturbed_atoms_per_nm2": 47.9, "thickness_of_their_layer_A": 7.2, "change_in_pairs_within_2.75_A_per_nm2": {"Si–Si": -6.1, "Si–Rh": -12.9, "Rh–Rh": 0.8}, "shortest_distances_A": {"Si–Si": {"here": 2.48, "in_the_bulk": 2.66}, "Si–Rh": {"here": 2.28, "in_the_bulk": 2.41}, "Rh–Rh": {"here": 2.68, "in_the_bulk": 2.84}}, "roomiest_hole's_distance_to_its_atoms_A": {"here": 2.31, "in_the_bulk": 2.03}}, "structure": {"repeat_in_the_plane_A": [[10.4697, 0.0, 0.0], [2.1056, 12.5677, 0.0]], "lower_crystal": {"fills_the_heights_below_A": 0.0, "vectors_A": [[1.0528, 6.2838, 0.0], [-10.4697, 0.0, 0.0], [1.8476, -1.8681, 1.6675]], "atoms_A": [["Si", 10.408, 11.002, 2.104], ["Si", 11.842, 9.718, -3.772], ["Si", 10.446, 8.534, -0.657], ["Si", 11.805, 12.185, -1.01], ["Rh", 12.38, 9.764, -1.426], ["Rh", 9.87, 10.956, -0.242], ["Rh", 11.296, 7.493, -2.735], ["Rh", 10.954, 13.227, 1.068]]}, "atoms_between_A": [["Rh", 2.7, 1.589, 0.269], ["Rh", 3.762, 7.861, 0.293], ["Si", 7.51, 6.6, 0.421], ["Si", 6.459, 0.311, 0.427], ["Rh", 5.59, 10.011, 0.628], ["Rh", 4.516, 3.739, 0.636], ["Si", 3.195, 10.295, 0.679], ["Si", 2.129, 4.033, 0.683], ["Rh", 8.844, 0.694, 1.029], ["Si", 0.753, 0.365, 1.037], ["Rh", 9.9, 6.958, 1.038], ["Si", 1.816, 6.648, 1.057], ["Si", 6.929, 4.125, 1.196], ["Si", 7.993, 10.401, 1.199], ["Rh", 10.674, 2.812, 1.42], ["Rh", 11.742, 9.073, 1.427], ["Rh", 6.67, 12.292, 1.907], ["Rh", 5.609, 6.015, 1.921], ["Si", 10.452, 11.007, 2.064], ["Si", 9.383, 4.734, 2.068], ["Rh", 7.434, 8.184, 2.235], ["Rh", 6.36, 1.905, 2.246], ["Si", 3.974, 2.139, 2.343], ["Si", 5.028, 8.412, 2.344], ["Si", 4.734, 11.049, 2.699], ["Si", 3.675, 4.764, 2.725], ["Rh", 2.353, 11.33, 2.778], ["Rh", 1.298, 5.062, 2.788], ["Si", 9.838, 8.531, 2.852], ["Si", 8.775, 2.274, 2.861], ["Rh", 2.059, 0.911, 3.11], ["Rh", 3.133, 7.155, 3.207], ["Rh", 7.457, 4.178, 3.518], ["Rh", 8.532, 10.456, 3.545], ["Si", 0.769, 2.829, 3.75], ["Si", 1.831, 9.086, 3.779], ["Rh", 8.253, 0.047, 3.88], ["Rh", 9.275, 6.305, 3.923], ["Si", 5.863, 0.277, 3.943], ["Si", 6.882, 6.568, 3.957], ["Si", 6.625, 9.195, 4.319], ["Si", 5.56, 2.914, 4.342], ["Rh", 4.245, 9.415, 4.427], ["Rh", 3.165, 3.138, 4.484], ["Si", 0.163, 0.344, 4.614], ["Si", 1.22, 6.646, 4.719], ["Rh", 6.051, 11.584, 4.734], ["Rh", 4.957, 5.316, 4.791], ["Rh", 10.366, 8.61, 5.14], ["Rh", 9.339, 2.303, 5.204], ["Si", 2.623, 0.911, 5.432], ["Si", 9.916, 10.969, 5.55], ["Si", 3.639, 7.209, 5.564], ["Rh", 11.158, 4.405, 5.617], ["Si", 8.743, 4.686, 5.63], ["Rh", 1.802, 10.606, 5.706], ["Si", 8.446, 7.354, 5.906], ["Si", 7.459, 1.121, 5.942], ["Rh", 6.062, 7.606, 6.065], ["Rh", 5.021, 1.229, 6.076], ["Si", 4.17, 10.983, 6.208], ["Rh", 6.801, 3.438, 6.302], ["Si", 3.114, 4.667, 6.342], ["Rh", 7.963, 9.679, 6.47], ["Rh", 0.811, 0.325, 6.973], ["Si", 6.652, 11.604, 7.029], ["Si", 5.549, 5.442, 7.111], ["Si", 10.679, 2.744, 7.199], ["Rh", 1.862, 6.486, 7.215], ["Rh", 3.646, 8.833, 7.31], ["Rh", 2.653, 2.369, 7.388], ["Si", 11.784, 8.943, 7.416], ["Rh", 8.954, 12.045, 7.486], ["Rh", 7.818, 5.808, 7.607], ["Si", 10.266, 5.311, 7.706], ["Rh", 9.816, 7.807, 7.785], ["Si", 4.977, 2.853, 7.788], ["Si", 11.537, 11.656, 7.803], ["Si", 6.007, 9.301, 7.832], ["Rh", 8.798, 1.42, 8.032], ["Rh", 4.721, 11.232, 8.49], ["Si", 8.96, 9.859, 8.61], ["Rh", 3.943, 4.76, 8.666], ["Si", 3.794, 0.704, 8.702], ["Rh", 5.404, 7.322, 8.897], ["Si", 1.063, 1.391, 9.105], ["Si", 6.794, 1.104, 9.184], ["Rh", 6.561, 3.534, 9.329], ["Rh", 2.185, 10.062, 9.421], ["Rh", 10.459, 3.555, 9.453], ["Si", 1.708, 5.223, 9.481], ["Si", 8.502, 4.723, 9.547], ["Rh", 10.214, 11.665, 9.819], ["Rh", 11.623, 7.462, 9.936], ["Si", 9.108, 7.566, 9.961], ["Si", 3.504, 8.118, 10.024], ["Si", 5.595, 5.516, 10.332], ["Si", 5.996, 9.134, 10.465], ["Rh", 2.539, 3.167, 10.469], ["Rh", 4.954, 1.54, 10.535], ["Si", 3.536, 11.776, 10.602], ["Si", 10.818, 9.573, 10.884], ["Rh", 8.368, 9.793, 10.886], ["Rh", 5.971, 11.533, 10.992], ["Si", 8.29, 12.198, 11.216], ["Rh", 9.762, 5.628, 11.282], ["Rh", 7.217, 7.237, 11.324], ["Si", 8.695, 0.752, 11.405], ["Rh", 0.595, 1.35, 11.447], ["Si", 6.225, 3.346, 11.66], ["Rh", 8.613, 3.113, 11.715], ["Si", 2.968, 1.111, 11.823], ["Rh", 4.032, 9.688, 11.845], ["Si", 0.666, 3.722, 11.9], ["Rh", 12.069, 11.379, 12.034], ["Si", 3.115, 4.76, 12.127], ["Si", 11.071, 7.393, 12.314], ["Rh", 2.952, 7.14, 12.364], ["Si", 7.829, 5.243, 12.643], ["Rh", 5.443, 5.484, 12.651], ["Si", 5.282, 7.892, 12.825], ["Rh", 6.808, 1.239, 12.916], ["Rh", 4.343, 2.891, 13.044], ["Si", 7.784, 8.831, 13.07], ["Rh", 10.238, 9.517, 13.209], ["Si", 5.394, 11.428, 13.244], ["Si", 2.17, 9.288, 13.324], ["Rh", 7.787, 11.228, 13.425], ["Si", 10.215, 11.901, 13.575], ["Rh", 1.171, 5.314, 13.616], ["Rh", 9.128, 6.986, 13.77], ["Si", 0.118, 0.351, 13.785], ["Si", 8.111, 2.999, 14.065], ["Rh", 10.502, 2.746, 14.084], ["Rh", 2.49, 1.049, 14.13], ["Si", 4.856, 0.808, 14.319], ["Si", 2.435, 3.457, 14.444], ["Rh", 5.947, 9.392, 14.583], ["Rh", 3.49, 11.042, 14.589], ["Si", 2.508, 7.085, 14.789], ["Si", 4.881, 4.462, 14.792], ["Rh", 7.322, 5.137, 14.992], ["Si", 9.729, 4.902, 15.024], ["Rh", 4.866, 6.853, 15.157], ["Rh", 8.67, 0.919, 15.293], ["Si", 7.252, 7.524, 15.3]], "upper_crystal": {"fills_the_heights_above_A": 15.395, "vectors_A": [[-10.4697, 0.0, 0.0], [-2.1056, -12.5677, 0.0], [4.8011, 4.0939, 0.8282]], "atoms_A": [["Si", 9.697, 8.549, 15.52], ["Si", 11.101, 3.713, 11.958], ["Si", 9.696, 4.893, 15.077], ["Si", 11.102, 7.369, 12.401], ["Rh", 11.638, 5.302, 13.684], ["Rh", 9.159, 6.96, 13.793], ["Rh", 10.52, 2.748, 14.199], ["Rh", 10.277, 9.514, 13.279]]}}, "notes_on_the_results": {"doubts": ["In r²SCAN and PBEsol: a crystal's potential in the slab strays from its bulk's by over 0.15 eV somewhere, so the slab may be too short."]}, "run_times": ["r²SCAN relaxation of the bulk, in our DFT code (8 atoms): 8 s on one H100.", "r²SCAN relaxation of the two strained crystals, in our DFT code (8 atoms): 31 s on one H100.", "search for the boundary's low forms, on the learned potentials PET-MAD-XS and PET-MAD, 5 runs: 7,313 to 7,370 s each on 32 vCPUs (AMD EPYC).", "anneals by molecular dynamics, and relaxations with a learned potential, and not DFT, 3 runs (292 to 320 atoms): 512 to 690 s each on one shared H100.", "r²SCAN relaxation of a form of the boundary, in our DFT code, 22 runs (292 to 320 atoms): 14 to 26 s each on one H100.", "r²SCAN single points of the grains' perfect crystals, in our DFT code, 2 runs (8 atoms): 8 to 19 s each on one H100.", "r²SCAN single point of the bicrystal, in our DFT code, 2 runs (292 to 312 atoms): 75 to 87 s each on one H100.", "PBEsol relaxation of the bulk, in our DFT code (8 atoms): 14 s on one H100.", "PBEsol single point of the bicrystal, in our DFT code (292 atoms): 37 s on one H100.", "PBEsol single points of the grains' perfect crystals, in our DFT code (8 atoms): 12 s on one H100.", "RPBE relaxation of the bulk, in our DFT code (8 atoms): 15 s on one H100.", "RPBE single point of the bicrystal, in our DFT code (292 atoms): 54 s on one H100.", "RPBE single points of the grains' perfect crystals, in our DFT code (8 atoms): 20 s on one H100.", "r²SCAN transmission in our DFT code, 2 runs (435 to 444 atoms): 303 to 314 s each on one H100.", "PBEsol transmission in our DFT code (435 atoms): 263 s on one H100.", "LAK transmission in our DFT code (435 atoms): 717 s on one H100."]}